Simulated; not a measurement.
{"formula": "Y2Cu3Ga5", "space_group": "Ibam", "property": "orbital make-up of the electronic states", "method": {"name": "r²SCAN, with Löwdin's projections of the states", "program": "our DFT code", "known_error": "In our tests on 61 crystals, our DFT code and VASP agreed within 0.05 eV on a centre and 1 point on a share nine times in ten, but another choice of orbitals often changes a share by 10 to 60% of itself, and typically moves a centre by 0.1 eV, or by 0.3 for an early metal's d and 0.7 for a metal's p."}, "notes": ["Our DFT code projects the states on free atoms' orbitals, made orthogonal by Löwdin's method, and our own script averages over energy, so counts and shares are approximate.", "A shell's centre is the mean energy of the middle 80% of its filled states, over all its element's atoms, and its marks are the means around their 10% and 90% points. Its count includes its share of the bonds, so a formally empty shell has one too.", "Energies are from the Fermi level, and states are counted down to −12 eV, or −17 for Y 4d, Ga 4s and Ga 4p. A shell may have gaps between its marks, so its centre is a mean and needn't be a level. Weight in a distant band can pull a mark far out, and the centre too.", "Densities of states are of both spins, and are converged to about 5%, except beside narrow peaks and in dips. Those at the Fermi level are averaged over about 0.1 eV, so beside a steep edge they take in its tail.", "The rest of the states lies in shells that aren't named, such as most elements' outer s, or in no orbital, as between the atoms. Most metals' empty p shells aren't projected on, so their neighbours' counts and shares take in part of that weight.", "The d shell of Y is wide enough to take in part of the neighbours' states, so its weight in the filled states and at the Fermi level can be too high."], "caution": "The crystal's structure or ground state is in some doubt; see the notes after the results.", "structure": {"cell": {"a": 10.187, "b": 11.59, "c": 5.793}, "sites": [["Y", "8j", 0.242, 0.3714, 0], ["Cu", "4a", 0, 0, 0.25], ["Cu", "8j", 0.1229, 0.6299, 0], ["Ga", "4b", 0.5, 0, 0.25], ["Ga", "8g", 0, 0.24, 0.25], ["Ga", "8j", 0.1479, 0.111, 0]], "relaxed_in": "r²SCAN", "starting_structure": "a calculated one from the Alexandria database"}, "values": {"filled_shells": {"Y 4d": {"electrons_per_atom": 2.1, "centre_eV": -2.35, "lower_mark_eV": -6.9, "upper_mark_eV": -0.3}, "Cu 3d": {"electrons_per_atom": 9.7, "centre_eV": -3.55, "lower_mark_eV": -4.3, "upper_mark_eV": -2.6}, "Ga 4s": {"electrons_per_atom": 1.1, "centre_eV": -6.76, "lower_mark_eV": -9.8, "upper_mark_eV": -2.2}, "Ga 4p": {"electrons_per_atom": 2.4, "centre_eV": -3.19, "lower_mark_eV": -7.6, "upper_mark_eV": -0.7}}, "states_at_the_fermi_level_per_eV_per_atom": 0.35, "mean_states_per_eV_per_atom_in_ranges_from_the_fermi_level": {"−1.5 to 0 eV": 0.45, "−0.3 to 0 eV": 0.35, "0 to 0.3 eV": 0.31, "0 to 1.5 eV": 0.25}, "shares_at_the_fermi_level_percent": {"Y 4d": 41, "Ga 4p": 39, "Cu 3d": 9, "Ga 4s": 5, "the rest": 6}, "states_at_the_fermi_level_per_eV_per_atom_of_its_element": {"Y 4d": 0.72, "Cu 3d": 0.11, "Ga 4s": 0.035, "Ga 4p": 0.27}}, "ground_state": {"method": "r²SCAN", "program": "our DFT code", "energy_above_hull_meV_per_atom": 0, "magnetic_order": "none"}, "notes_on_the_results": {"notes": ["Within 1.5 eV of the Fermi level the density of states, per eV and atom and averaged over about 0.1 eV, is highest (0.57) at −1.20 eV. Within 1.5 eV of the Fermi level it is lowest (0.18) at +1.10 eV.", "The remaining notes are on the crystal's structure and ground state.", "Learned potentials relaxed some other structures of this formula and put them higher, and DFT didn't calculate them, so one may still be lower."]}, "run_times": {"this_property": ["Our DFT code, r²SCAN single point with density of states (20 atoms, 7×7×7 k-mesh, 13×13×13 k-mesh for the density of states): 90 s on 16 vCPUs (AMD EPYC)."]}}